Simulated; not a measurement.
{"formula": "ScZnGa5", "space_group": "P4/mmm", "property": "plasma frequency and Fermi velocity", "method": {"name": "r²SCAN", "program": "The DFT code and BoltzTraP2 26.3.1", "known_error": "In our tests on 28 metals, its plasma frequencies missed the measured ones by 13% in the median and were mostly too high, most of all in the magnets Fe and FeSn, at 1.7 and 2.6 times the measured."}, "notes": ["BoltzTraP2 interpolated the bands from 2560 irreducible k-points. The sums over the Fermi surface are at 300 K, without spin–orbit coupling. The plasma frequency is Drude's, unscreened. All electrons are taken to have one mean free path λ, which isn't calculated. Correlations that make electrons heavier are left out."], "structure": {"cell": {"a": 4.291, "c": 6.682}, "sites": [["Sc", "1a", 0, 0, 0], ["Zn", "1b", 0, 0, 0.5], ["Ga", "1c", 0.5, 0.5, 0], ["Ga", "4i", 0, 0.5, 0.2888]], "relaxed_in": "r²SCAN", "starting_structure": "a calculated one from the Alexandria database"}, "values": {"plasma_frequency_eV": 6.4, "rms_fermi_velocity_1e5_m_per_s": 9.52, "resistivity_times_mean_free_path_1e-16_ohm_m2": 12.4, "lowest_plasma_frequency_eV": 6.24, "highest_plasma_frequency_eV": 6.48, "resistivity_times_mean_free_path_along_best_axis_1e-16_ohm_m2": 11.9, "resistivity_times_mean_free_path_along_worst_axis_1e-16_ohm_m2": 12.7}, "ground_state": {"method": "r²SCAN", "program": "dft", "energy_above_hull_meV_per_atom": 89, "magnetic_order": "none"}, "notes_on_the_results": {"notes": ["The plasma frequency is 6.48 eV in the ab plane and 6.24 along c, with a root mean square of 6.40. On their own k-mesh, these sums have 0.30 states per eV and atom at the Fermi level.", "The resistivity times λ is 12.7 × 10⁻¹⁶ Ω m² in the ab plane and 11.9 along c, with a harmonic mean of 12.4."]}, "run_times": {"this_property": ["r²SCAN single point with band energies, 2 runs (7 atoms, 384 k-points): 17 s (bands at 72 k-points) and 18 s (bands at 165 k-points) on 4 vCPUs (Intel Xeon).", "r²SCAN single point with band energies, 7 runs (7 atoms, 384 k-points): from 8 s (bands at 320 k-points) to 47 s (bands at 2,560 k-points) on 16 vCPUs (Intel Xeon), summing to 2.0 min.", "BoltzTraP2, band interpolation and Boltzmann transport, 5 runs (7 atoms, 4 bands): from 9 s (165 irreducible k-points) to 45 s (2,560 irreducible k-points) on 4 vCPUs (AMD EPYC), summing to 90 s.", "Together these used 40 vCPU-minutes."]}}